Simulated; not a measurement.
{"property": "capture of carriers at a defect's level", "host": "germanium", "formula": "Ge", "space_group": "Fd-3m", "defect": "As on a site of Ge next to Bi on a site of Ge", "symbol": "As_Ge–Bi_Ge", "level": "(+2/+1)", "series": ["Capture at the levels of As_Ge–Bi_Ge in germanium", "Capture at the (+2/+1) level of As_Ge in germanium, alone and with a neighbouring defect", "Capture at the (+2/+1) level of Bi_Ge in germanium, alone and with a neighbouring defect"], "method": "Every value is calculated by DFT, and not measured, in our plane-wave PAW DFT code. Each is under its method's name: the screened hybrid HSE06; DD-r²SCAN, which is r²SCAN with a share of 1/ε∞ = 0.065 of unscreened exact exchange; the middle-range hybrid HISS; or plain r²SCAN, whose gap is too narrow. The cell has 216 sites, on the measured lattice (at 298 K, doi:10.1107/S0021889875010965), with a shifted 2×2×2 k-mesh and smooth cutoffs centred on 360 eV (HSE06 and HISS) and 390 eV (DD-r²SCAN and r²SCAN). The defect's runs and the band edges take large frozen cores for Ge. Each charge's start came from a search of many sites, shapes and spins in r²SCAN and HSE06, on an earlier build. HSE06 relaxed those starts. To find two states that a downhill path joins, one charge's structure is then given the other charge and relaxed. Each method relaxed both states at those spins, and followed each along the line through the minima, with closed shells kept unpolarised. Lower electronic states were searched for at both minima's structures, and not at the other points. The points take a looser SCF tolerance than the default, which moved a test's energy by under 0.2 meV. Where the carrier leaves its orbital on the defect, the difference of the two curves is extended as a straight line. Levels have Kumagai and Oba's correction (Phys. Rev. B 89, 195205), and count from that method's own band edges. Cross-sections follow Alkauskas, Yan and Van de Walle (Phys. Rev. B 90, 075202), on each method's anharmonic curves. All take HSE06's electron–phonon coupling with the bands within 26 meV of the edge, uncorrected for the cell's charge, and a point charge's Sommerfeld factor at HSE06's harmonic mean mass. That analysis is by our own code. There is no spin–orbit coupling, dispersion term, vibrational entropy or narrowing of the gap by vibrations.", "lab_check": {"result": "This kind missed most of the marks that were set before it was compared with measurements. Only its levels passed. The figures are HSE06's, mostly for Si, Ge and GaN, and no gate oxide or silicon nitride was checked.", "levels": "Passed in HSE06 and DD-r²SCAN, and missed in the other two. 55 of 57 were found, and missed by 0.13 eV on average (10% of the gap), and by up to 0.67. DD-r²SCAN's missed by 0.13, HISS's by 0.18 and r²SCAN's by 0.28. Differences within a host missed by 0.14 eV, which is 90% of their mean size, though those over 0.2 eV had the right sign in 93% of pairs. The only three in oxides (Ga₂O₃ and ZnO) were all about 0.4 eV too shallow (34 to 71% of their depth). HSE06's gaps of GaN and AlN are 8% too narrow, and the other hybrids' 5 to 16% too wide. Oxides' gaps may be further off.", "relaxation_energies": "Missed. 20 were too large by 0.17 eV on average (53% of the measured mean), as an offset and not a factor, and the other hybrids' were larger still. In GaN about 0.07 eV of that comes from how the measured ones are defined. Changes within a host were good to 28%, and those over 0.1 eV had the right sign in 96% of pairs. Ten phonon energies were 37% too low, largely as they leave out the ions beyond the cell.", "light": "Missed. All 16 energies were too low, by 0.45 eV on average (17%; DD-r²SCAN's missed by 12% and HISS's by 11%) and by up to 1.3 in ZnO, though changes over 0.2 eV within a host all had the right sign. Ten widths in GaN were within 11% on average, but their order was unreliable.", "cross_sections": "Missed badly. 30 of 44 got a value. The 16 that release under three times their relaxation energy were off by a median factor of 10, and by up to 10⁵. The other 14 were off by a median factor of about 6,000, and by up to 10¹⁰ or more, nearly all too low, as were all 7 at attractive centres.", "barriers": "Missed. The cross-sections' own had a value for only 11, which missed by 0.02 eV on average, or as much as their size. Of the 16 classical barriers on the curves, 8 were under 0.1 eV, and the rest were 0.12 to 2.3 eV. So a high barrier or a small cross-section here doesn't show that the real capture is slow."}, "known_error": "A random sample, of 69 levels of 25 defects, was repeated in HSE06 in a cell about twice as large, at one k-point. In gaps over 2 eV the levels moved by 0.3% of the gap on average, the relaxation energies by 1.5% of their mean and the barriers by 5% of theirs. In narrower gaps those were 1.3%, 7% and 27%, the last mostly in a few cases. Cross-sections typically moved under twofold, but at worst by over 10⁵ (in Ge). By the later, fuller set of those repeats, about one in nine distances between the minima, and one in seven Huang–Rhys factors, moved by 10% or more. Searching 26 crossings in all coordinates changed their barriers by about 20% of their mean, and lowered 5 by over 0.1 eV. In a small cell, VASP's HSE06 repeated 172 sums of the two relaxation energies to 0.3% of their mean in the wider gaps, and to 0.5% in the narrower. In one more it ended in another electronic state, and was 55% higher. A barrier that rests on an extended curve is rough. Searching 61 defects again, with three times the random moves, found a lower state at 7 of their 183 stable charges (4%).", "definitions": "Q is the mass-weighted distance along the straight line from the higher charge's minimum (x = 0) to the lower's (x = 1). A charge's relaxation energy is its energy at the other's structure above its own minimum. Its phonon energy is from the cell's curvature along Q about that minimum, and its Huang–Rhys factor counts the phonons in its relaxation. A barrier on the curves is the least classical energy at which the two states meet, with the carrier at its band's edge. Tunnelling or a crossing off the line can make a real activation energy far lower, and a repulsive centre's field adds to it. Marcus's is (released − λ)²/4λ, for the mean relaxation energy λ, where the two are within twofold. A capture is inverted if it releases more than the final charge's relaxation energy. Light's energies are vertical ones, between the level and that band's edge. They're given where they lie in the gap and both charges keep the carrier on the defect, and don't show that it glows. A width is at half height, for a Gaussian. It takes one vibration along the line for all those in the cell, and so is narrower than they would give wherever soft and stiff ones both take part. A cross-section is for direct capture by many phonons alone, into one final structure, and is the coefficient over √(3kT/m), with the density-of-states mass. It leaves out capture through excited or hydrogen-like states, other vibrations, Auger capture and light, so a real one can be far larger. The carrier is taken to be in its band, though many oxides trap holes by themselves. A host's atom between the sites, with an empty site beside it, has sometimes just swung aside by about 1 Å, with its bonds whole. A small v is a vacancy.", "notes_with_values_in_HSE06_unless_they_name_another_method": ["Some of these results are doubtful; see the notes after them."], "band_gap_eV": {"HSE06": 0.79, "DD-r²SCAN": 0.7, "HISS": 1.06, "r²SCAN": 0.45}, "level_above_valence_band_eV": {"HSE06": 0.43, "DD-r²SCAN": 0.33, "HISS": 0.61, "r²SCAN": 0.18}, "distance_between_the_minima_u½Å": {"HSE06": 2.69, "DD-r²SCAN": 2.68, "HISS": 2.84, "r²SCAN": 1.54}, "longest_move_of_an_atom_Å": {"HSE06": 0.18, "DD-r²SCAN": 0.18, "HISS": 0.2, "r²SCAN": 0.1}, "states": [{"charge": 2, "net_spin_μB": 0, "structure_in_HSE06": "One As lies on a 4-fold site of Ge, with 3 Ge at 2.49 Å and 1 Bi at 2.71 Å. One Bi lies on a 4-fold site of Ge, with 3 Ge at 2.69 Å and 1 As at 2.71 Å. Those two atoms are 2.71 Å apart.", "relaxation_energy_eV": {"HSE06": 0.13, "DD-r²SCAN": 0.12, "HISS": 0.18}, "phonon_energy_meV": {"HSE06": 13, "DD-r²SCAN": 12, "HISS": 14}, "Huang_Rhys_factor": {"HSE06": 10.0, "DD-r²SCAN": 10.0, "HISS": 13.0}}, {"charge": 1, "net_spin_μB": 1, "structure_in_HSE06": "One As lies 0.36 Å from a 4-fold site of Ge, with 3 Ge at 2.45 Å and 1 Bi at 2.80 Å. One Bi lies on a 4-fold site of Ge, with 3 Ge at 2.69 Å and 1 As at 2.80 Å. Those two atoms are 2.80 Å apart.", "relaxation_is_a_rough_one_from_an_extended_curve_in": "HSE06, DD-r²SCAN and HISS", "relaxation_energy_eV": {"HSE06": 0.08, "DD-r²SCAN": 0.08, "HISS": 0.11}, "phonon_energy_meV": {"HSE06": 9, "DD-r²SCAN": 9, "HISS": 11}, "Huang_Rhys_factor": {"HSE06": 9.0, "DD-r²SCAN": 8.4, "HISS": 10.0}}], "electron_capture": {"reaction": "As_Ge–Bi_Ge(+2) + e⁻ → As_Ge–Bi_Ge(+1)", "centre": "attractive", "energy_released_eV": {"HSE06": 0.37, "DD-r²SCAN": 0.38, "HISS": 0.46, "r²SCAN": 0.27}, "barrier_rests_on_an_extended_curve_in": "HSE06, DD-r²SCAN and HISS", "barrier_on_the_curves_eV": {"HSE06": "0.2 to 0.3, by where the extension begins", "DD-r²SCAN": "0.2 to 0.4, by where the extension begins", "HISS": 0.39}, "Marcus's_barrier_eV": {"HSE06": 0.16, "DD-r²SCAN": 0.19, "HISS": 0.16}, "absorbed_light_that_frees_the_carrier_eV": {"HSE06": 0.5, "DD-r²SCAN": 0.5, "HISS": 0.64}, "doubts_on_the_cross_section": "An attractive centre often captures much faster through its hydrogen-like states.", "direct_multiphonon_cross_section_at_300_K_cm²": {"HISS": 1.2e-17}, "in_HSE06": {"coupling_eV_per_u½Å": 0.027, "coupling_taken_at": "As_Ge–Bi_Ge(+1)", "Sommerfeld_factor_at_300_K": 7.4}}, "hole_capture": {"reaction": "As_Ge–Bi_Ge(+1) + h⁺ → As_Ge–Bi_Ge(+2)", "centre": "repulsive", "energy_released_eV": {"HSE06": 0.43, "DD-r²SCAN": 0.33, "HISS": 0.61, "r²SCAN": 0.18}, "barrier_on_the_curves_eV": {"HSE06": 0.09, "DD-r²SCAN": 0.04, "HISS": 0.14}, "Marcus's_barrier_eV": {"HSE06": 0.24, "DD-r²SCAN": 0.13, "HISS": 0.36}, "emitted_light_eV": {"HSE06": 0.3, "DD-r²SCAN": 0.2, "HISS": 0.42}, "its_width_at_0_K_eV": {"HSE06": 0.1, "DD-r²SCAN": 0.1, "HISS": 0.13}, "doubts_on_the_cross_section": "In HSE06 the capture releases over three times its relaxation energy, where one vibration gives far too little, and other routes usually take over.", "direct_multiphonon_cross_section_at_300_K_cm²": {"HSE06": 3.1e-18, "DD-r²SCAN": 8.8e-18, "HISS": 4.5e-19}, "its_range_among_the_hybrids_in_decades": 1.3, "in_HSE06": {"coupling_eV_per_u½Å": 0.0024, "coupling_taken_at": "As_Ge–Bi_Ge(+1)", "Sommerfeld_factor_at_300_K": 0.24, "coefficient_at_300_K_cm³_per_s": 5.9e-11, "cross_section_cm²": {"150 K": 1.9e-19, "450 K": 8.1e-18}, "its_activation_energy_near_300_K_eV": 0.08}}, "agreement_between_methods": {"the_level_lies": {"in the gap's upper half": "HSE06 and HISS", "in the gap's lower half": "DD-r²SCAN and r²SCAN"}, "the_electron's_capture_is": {"inverted": "HSE06, DD-r²SCAN and HISS"}, "the_hole's_capture_is": {"inverted": "HSE06, DD-r²SCAN and HISS"}, "range_of_λ_among_the_hybrids_as_percent_of_its_mean": 40}, "atoms_in_HSE06": {"orbital_that_takes_the_carrier": "By Löwdin's projections at x = 0.5 and one k-point, which can make like atoms differ, it has 14% on Bi1 (mostly s), 14% on As1 (mostly p), 8% on Ge5 (mostly p), 8% on Ge6 (mostly p) and 8% on Ge4 (mostly p), and 21% on the half of the atoms that is furthest from the defect.", "bonds_and_near_distances_that_change_most_Å_from_+2_to_+1": ["As1–Bi1 2.706 → 2.803", "Ge1–As1 2.486 → 2.452", "Ge3–As1 2.486 → 2.452", "Ge2–As1 2.486 → 2.452", "Ge8–Ge6 2.448 → 2.425", "Ge5–Ge7 2.448 → 2.425"], "columns": "atom | place at x = 0, in Å from the defect's middle | move to x = 1, in Å | moments at x = 0 and 1, in μB", "nearest_atoms": ["As1 | 0.78 -0.78 0.78 | 0.10 -0.10 0.10 | 0.00 0.19", "Bi1 | -0.78 0.78 -0.78 | 0.05 -0.05 0.05 | 0.00 0.12", "Ge1 | -0.77 -2.15 2.15 | 0.03 -0.03 0.03 | 0.00 0.02", "Ge2 | 2.15 0.77 2.15 | 0.03 -0.03 0.03 | 0.00 0.02", "Ge3 | 2.15 -2.15 -0.77 | 0.03 -0.03 0.03 | 0.00 0.02", "Ge4 | 0.85 2.30 -2.30 | -0.06 0.01 -0.01 | 0.00 0.07", "Ge5 | -2.30 2.30 0.85 | -0.01 0.01 -0.06 | 0.00 0.07", "Ge6 | -2.30 -0.85 -2.30 | -0.01 0.06 -0.01 | 0.00 0.07", "Ge7 | -3.61 3.61 -0.76 | -0.02 0.02 -0.01 | 0.00 0.02", "Ge8 | -3.61 0.76 -3.61 | -0.02 0.01 -0.02 | 0.00 0.02"]}, "curves_in_HSE06": {"columns": "x | Q in u½Å | the cell's energy in eV above its own minimum, of As_Ge–Bi_Ge(+2) | of As_Ge–Bi_Ge(+1). Brackets mark a point that the curve leaves out, as one charge's electrons are changing their state there or before it, and a dash one that wasn't obtained.", "points": ["-4.02 | -10.82 | 2.618 | (2.704)", "-3.02 | -8.13 | 1.416 | (1.527)", "-2.03 | -5.48 | 0.617 | (0.738)", "-1.02 | -2.76 | 0.150 | (0.264)", "0.00 | 0.00 | 0.000 | (0.061)", "0.25 | 0.67 | 0.008 | (0.038)", "0.50 | 1.35 | 0.033 | 0.018", "0.75 | 2.02 | 0.074 | 0.005", "1.00 | 2.69 | 0.129 | 0.000", "2.39 | 6.43 | 0.687 | 0.156", "3.70 | 9.98 | (1.520) | 0.603", "5.11 | 13.76 | (2.329) | 1.402", "6.57 | 17.71 | – | 2.400"]}, "host_crystal": {"primitive_cell_Å": ["0.0000 2.8289 -2.8289", "-2.8285 -2.8288 0.0000", "0.0000 2.8289 2.8289"], "supercell_matrix": [[3, 6, 3], [3, 0, 3], [3, 0, -3]], "nearest_image_Å": 17, "means_over_directions_in_HSE06": {"optical_permittivity": 15.36, "static_permittivity": 15.4}, "masses_of_one_band_and_valley_in_HSE06": {"electron": {"density_of_states": 0.21, "harmonic_mean": 0.12}, "hole": {"density_of_states": 0.39, "harmonic_mean": 0.077}}}, "notes_on_the_results": {"notes_with_values_in_HSE06_unless_they_name_another_method": ["As_Ge–Bi_Ge(+1) is never the lowest charge (a negative U), by at least 0.13 eV: +2 and 0 are equal at 0.30 eV from the valence band's edge.", "In the search for starts this pair at +2 lay above its separated parts at every Fermi level, so there it isn't bound, and would last only while they can't move.", "In r²SCAN the two states didn't keep one localised orbital and their own minima along the line, so there are no curves."]}, "run_times": ["HSE06 relaxation and search for lower electronic states in our DFT code, 3 runs (216 atoms): 35 to 52 s each on one H100.", "HSE06 in our DFT code: both charges' relaxations, the points of both curves, and the searches for lower electronic states (216 atoms): 397 s on one H100.", "HSE06 relaxation of the perfect supercell, and band edges in the primitive cell, in our DFT code (216 atoms): 15 s on one H100.", "HSE06 electron–phonon couplings with the band edges in our DFT code (216 atoms): 196 s on one H100.", "DD-r²SCAN in our DFT code: both charges' relaxations, the points of both curves, and the searches for lower electronic states (216 atoms): 588 s on one H100.", "DD-r²SCAN relaxation of the perfect supercell, and band edges in the primitive cell, in our DFT code (216 atoms): 21 s on one H200.", "HISS in our DFT code: both charges' relaxations, the points of both curves, and the searches for lower electronic states (216 atoms): 396 s on one H100.", "HISS relaxation of the perfect supercell, and band edges in the primitive cell, in our DFT code (216 atoms): 36 s on one H200.", "r²SCAN in our DFT code: both charges' relaxations, the points of both curves, and the searches for lower electronic states (216 atoms): 4,221 s on 32 vCPUs (Intel Xeon 6975P-C).", "r²SCAN relaxation of the perfect supercell, and band edges in the primitive cell, in our DFT code (216 atoms): 46 s on 32 vCPUs (AMD EPYC)."]}